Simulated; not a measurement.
{"formula": "Ag2Zn3", "space_group": "I4/mmm", "property": "orbital make-up of the electronic states", "method": {"name": "r²SCAN, with Löwdin's projections of the states", "program": "our DFT code", "known_error": "In our tests on 61 crystals, our DFT code and VASP agreed within 0.05 eV on a centre and 1 point on a share nine times in ten, but another choice of orbitals often changes a share by 10 to 60% of itself, and typically moves a centre by 0.1 eV, or by 0.3 for an early metal's d and 0.7 for a metal's p."}, "notes": ["Our DFT code projects the states on free atoms' orbitals, made orthogonal by Löwdin's method, and our own script averages over energy, so counts and shares are approximate.", "A shell's centre is the mean energy of the middle 80% of its filled states, over all its element's atoms, and its marks are the means around their 10% and 90% points. Its count includes its share of the bonds, so a formally empty shell has one too.", "In our tests against measurement (in arXiv:1505.05245 and arXiv:2007.11150), r²SCAN put the d states of Zn and Cd 1.6 to 3.2 eV too high.", "Energies are from the Fermi level, and states are counted down to −12 eV, or −17 for Zn 3d. A shell may have gaps between its marks, so its centre is a mean and needn't be a level. Weight in a distant band can pull a mark far out, and the centre too.", "Densities of states are of both spins, and are converged to about 5%, except beside narrow peaks and in dips. Those at the Fermi level are averaged over about 0.1 eV, so beside a steep edge they take in its tail."], "caution": "Some of these results are doubtful; see the notes after them.", "values": {"filled_shells": {"Ag 4d": {"electrons_per_atom": 9.9, "centre_eV": -5.48, "lower_mark_eV": -6.9, "upper_mark_eV": -4.4}, "Zn 3d": {"electrons_per_atom": 10.0, "centre_eV": -7.92, "lower_mark_eV": -8.4, "upper_mark_eV": -7.2}}, "states_at_the_fermi_level_per_eV_per_atom": 0.21, "mean_states_per_eV_per_atom_in_ranges_from_the_fermi_level": {"−1.5 to 0 eV": 0.25, "−0.3 to 0 eV": 0.22, "0 to 0.3 eV": 0.21, "0 to 1.5 eV": 0.22}, "shares_at_the_fermi_level_percent": {"Ag 4d": 6, "Zn 3d": 1, "the rest": 93}, "states_at_the_fermi_level_per_eV_per_atom_of_its_element": {"Ag 4d": 0.029, "Zn 3d": 0.004}}, "structure": {"cell": {"a": 2.942, "c": 17.611}, "sites": [["Ag", "4e", 0, 0, 0.3983], ["Zn", "2a", 0, 0, 0], ["Zn", "4e", 0, 0, 0.2043]], "relaxed_in": "r²SCAN", "starting_structure": "a calculated one from the Alexandria database"}, "ground_state": {"method": "r²SCAN", "program": "our DFT code", "energy_above_hull_meV_per_atom": 26, "magnetic_order": "none"}, "notes_on_the_results": {"notes": ["Within 1.5 eV of the Fermi level the density of states, per eV and atom and averaged over about 0.1 eV, is highest (0.29) at the lower end of that range. Within 1.5 eV of the Fermi level it is lowest (0.18) at +0.75 eV.", "The rest of the states lies in shells that aren't named, such as most elements' outer s, or in no orbital, as between the atoms. At the Fermi level it is so large that the named shells are a poor description. Most metals' empty p shells aren't projected on, so their neighbours' counts and shares take in part of that weight."]}, "run_times": {"this_property": ["Our DFT code, r²SCAN single point with density of states (5 atoms, 12×12×12 k-mesh, 23×23×23 k-mesh for the density of states): 16 s on 16 vCPUs (AMD EPYC)."]}}